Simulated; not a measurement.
{"formula": "Cs2PaSe3", "space_group": "C2/m", "property": "band gap", "method": {"name": "HSE06, without phonons or spin–orbit coupling", "program": "dft", "known_error": "We have no test on such magnets, and in our tests on four magnetic dioxides of actinides HSE06 missed the measured gap by 0.3 eV on average."}, "notes": ["Spin–orbit coupling, which is left out, splits a partly filled f shell, and may change this gap markedly.", "Coordinates of k are in the reciprocal axes of the conventional cell.", "The remaining notes are on the crystal's structure and ground state.", "Few compounds of Pa have been made, so a missing competing phase is likelier than usual.", "A partly filled 5f shell has several states in r²SCAN, and a calculation can end in one that is up to 0.1 eV per atom above the lowest, with another gap and another ranking of the magnetic orders.", "r²SCAN puts the filled 5f levels of protactinium too high and the empty ones too low, so the real gap may be much wider than r²SCAN's.", "r²SCAN+rVV10 can choose the wrong magnetic order, or give one to a crystal that really has none."], "caution": "The crystal's structure or ground state is in some doubt; see the notes after the results.", "values": {"band_gap_eV": 2.58, "gap_type": "indirect", "valence_top_at": "Γ", "conduction_bottom_at": "zone-boundary point k = (0.5, 0.5, −0.5)", "least_direct_gap_eV": 2.61, "least_direct_gap_at": "zone-boundary point k = (0.5, 0.5, −0.5)", "band_gap_with_spin_orbit_eV": null}, "structure": {"cell": {"a": 7.839, "b": 13.499, "c": 8.709, "beta": 107.58}, "sites": [["Cs", "2a", 0, 0, 0], ["Cs", "2d", 0, 0.5, 0.5], ["Cs", "4g", 0, 0.3527, 0], ["Pa", "4h", 0, 0.1682, 0.5], ["Se", "4i", 0.1763, 0, 0.6899], ["Se", "8j", 0.2363, 0.1955, 0.3015]], "relaxed_in": "r²SCAN+rVV10", "starting_structure": "a guess, made by putting other elements into another crystal's structure, and relaxing or resizing it with learned potentials"}, "ground_state": {"method": "r²SCAN+rVV10", "program": "dft", "energy_above_hull_meV_per_atom": 0, "band_gap_eV": 0.91, "band_gap_with_spin_orbit_eV": 0.7, "magnetic_order": "antiferromagnetic"}, "notes_on_the_results": {"notes": ["HSE06 with spin–orbit coupling isn't set up here for magnets. The change that the coupling makes in r²SCAN+rVV10 would leave a gap of 2.37 eV, but what it does to this partly filled shell there needn't hold in HSE06.", "The remaining notes are on the crystal's structure and ground state.", "The ground state's moments on protactinium are the spins alone, without the orbital moments that spin–orbit coupling brings. The real moments on protactinium, and their order, may be quite different, or they may vanish."]}, "run_times": {"this_property": ["HSE06 single point with band energies (12 atoms, 3×3×3 k-mesh, bands at 5 k-points, spin-polarised): 12 min on 16 vCPUs (Intel Xeon).", "HSE06 single point with band energies (12 atoms, 3×3×3 k-mesh, bands at 5 k-points, spin-polarised): 5.7 min on 32 vCPUs (Intel Xeon).", "PBEsol+U single point, 2 runs (12 atoms, 8 k-points, spin-polarised): 26 s to 6.2 min each on 4 vCPUs (Intel Xeon).", "PBEsol+U search for the lowest filling of the orbitals (12 atoms, 8 k-points, spin-polarised, light settings): 10 min on 4 vCPUs (Intel Xeon).", "Together these used 7.4 vCPU-hours."]}}